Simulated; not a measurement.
{"formula": "Ba3ZnON2", "space_group": "P4/mmm", "property": "point defect", "of": {"defect": "S on N's site"}, "method": {"name": "r²SCAN supercell at one k-point, searched from several starting structures in PBEsol, relaxed in VASP, given its energies by single points in our DFT code, corrected for its size, and set against HSE06's band edges", "program": "VASP 6.6.1 for the supercells' structures, with our DFT code for their energies, our DFT code for the band edges and the permittivity, and pydefect 0.10.1 for the correction", "known_error": "Twenty donors' levels were 0.15 eV from measured ones on average, but the seven deeper than 0.1 eV were 0.4 off and the worst 1.4; formation energies were 0.5 eV off for Schottky and Frenkel pairs, nearly all in halides, and a like calculation of neutral oxygen vacancies was 0.8 eV off. All those tests but the oxygen vacancies' had VASP's energies for the supercells, and not our DFT code's. The cells weren't relaxed again in our DFT code, which would usually change the energies only slightly."}, "notes": ["Charges from +1 to −1 were calculated, in a supercell of 56 atoms whose images lie 11.6 Å apart. There, at one mean-value k-point, away from Γ, VASP relaxed nine defect structures with PBEsol, and then, with r²SCAN, the best at each charge that the defect held. A relaxation stops, often at its first step in the second functional, once it is predicted to gain under 4 meV more in the first or 8 meV in the second, and that gain is counted. One that runs out of steps may have up to 50 meV left. The size correction (after Kumagai and Oba) uses a static permittivity of 53 to 56 by axis.", "Only the nearest neighbours are listed, so longer bonds may be left out."], "caution": "Some of these results are doubtful; see the notes after them.", "values": {"host_band_gap_eV": 1.29, "stable_charges": [1, 0], "further_charges_may_be_stable": true, "transition_levels": [{"charges": "+1/0", "above_valence_band_eV": 1.29, "below_conduction_band_eV": 0.0, "kind": "shallow donor"}], "formation_energy_with_fermi_level_at_valence_band_top_eV": {"+1": 0.61, "0": 1.9}, "formation_energy_with_fermi_level_in_mid_gap_eV": 1.26, "growth_for_these_energies": {"favours_the_defect": "most", "chemical_potentials_from_elements_at_0_K_eV": {"S": -4.47, "N": -1.03}, "in_equilibrium_with": ["the phases into which the crystal would decompose, in its place", "N₂ gas at 1000 K and 1 bar", "solid Ba₂ZnN₂ from the Materials Project", "solid BaS from the Materials Project", "solid BaZn₅ from the Materials Project"]}}, "structure": {"cell": {"a": 4.107, "c": 9.167}, "sites": [["Ba", "1a", 0, 0, 0], ["Ba", "2h", 0.5, 0.5, 0.2818], ["Zn", "1b", 0, 0, 0.5], ["O", "1c", 0.5, 0.5, 0], ["N", "2g", 0, 0, 0.3011]], "relaxed_in": "r²SCAN", "starting_structure": "a calculated one from the Materials Project"}, "ground_state": {"method": "r²SCAN", "program": "our DFT code", "energy_above_hull_meV_per_atom": 9, "magnetic_order": "none"}, "notes_on_the_results": {"notes": ["Aligned by the mean electrostatic potential, HSE06's valence-band top lies 0.48 eV below r²SCAN's, and its conduction-band bottom 0.21 eV above r²SCAN's, whose gap is 0.60 eV with the supercell's settings. Unless it is said below, a deep level stays put while those edges move, so its depth changes by that edge's shift.", "The formation energies and levels are from single points in our DFT code with r²SCAN, at the same k-point, on the structures that VASP relaxed: the perfect cell's and the defect's at a charge of +1. The elements' energies are our DFT code's too, as the chemical potentials are. The structures, the spins, the orbitals that decide which states count and the band masses are VASP's. So are r²SCAN's own gap and band edges above.", "The level (+1/0) is shallow: no deeper state of its electron was found by a search that began in PBEsol, and a hydrogen-like model with a calculated band mass of 0.57 free-electron masses binds it by under 0.01 eV.", "At a charge of +1, it has 1 Zn at 2.10 Å and 1 Ba at 3.01 Å, where N had 1 Zn at 1.82 Å and 1 Ba at 2.76 Å.", "These energies put the crystal 9 meV per atom above its competing phases of other formulas, which is within the functional's error, so it is taken as level with them, which narrows the chemical potentials' range or fixes them.", "At a charge of −1 the extra electrons spread widely from each of the search's usual starting structures that settled in PBEsol, whose conduction band lies too low. So three distorted starting structures were relaxed again at a k-point where that band lies 0.27 eV higher. The lowest structure that kept those electrons localised gave no such state back at the usual k-point, with its atoms held. A DX centre isn't ruled out.", "N₂ and O₂ are taken as no richer than at 1000 K and 1 bar, and all else is at 0 K. The supercell's shape and volume were held, and the strain around this S reaches its images, so the formation energies may be too high or too low.", "The remaining notes are on the crystal's structure and ground state.", "At its size, the gap in r²SCAN is typically 20 to 40% too narrow, by our tests, and can be under half the real one."]}, "run_times": {"this_property": ["Our DFT code, r²SCAN single point (7 atoms, 64 k-points): 7 s on 4 vCPUs (Intel Xeon).", "Our DFT code, HSE06 single point with band energies (7 atoms, 147 k-points, bands at 2 k-points): 57 s on 16 vCPUs (Intel Xeon).", "Our DFT code, r²SCAN single point with band energies (7 atoms, 128 k-points, bands at 4 k-points): 9 s on 4 vCPUs (Intel Xeon).", "Our DFT code, r²SCAN DFPT Γ-point phonons, permittivity and Born charges with their ground state (7 atoms, 256 k-points, further k-points of its own for the field's response): 50 s on 16 vCPUs (AMD EPYC).", "Our DFT code, r²SCAN DFPT Γ-point phonons with their ground state (7 atoms, 968 k-points): 51 s on 16 vCPUs (AMD EPYC).", "pydefect, finite-size charge corrections, 9 runs: 1 to 3 s each on 4 vCPUs (AMD EPYC), summing to 18 s.", "Our DFT code, r²SCAN single point, 2 runs (56 atoms, 1 k-point): 61 s (charged cell) and 75 s on 4 vCPUs (Intel Xeon).", "Its runs, timed or not, include those on the perfect crystal, and any on an element, but not those behind its hull of competing phases."]}}